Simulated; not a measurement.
{"formula": "C30H24CoN4O8", "space_group": "P-1", "property": "Bader charges", "method": {"name": "r²SCAN+rVV10, with Bader's analysis of the density", "program": "our DFT code", "known_error": "In our tests on over 100 crystals, our DFT code's and VASP's mean charges of an element differed by 0.01 e in the median, and by about 0.3 e at most, in perchlorates, where our DFT code's match a calculation with all the electrons."}, "notes": ["Sites are numbered by element in the order of the structure's list, and are given only where an element's atoms differ by 0.05 e or more.", "A Bader charge is not an oxidation state: in a salt it's usually smaller, and in an alloy it also counts how the atoms share the space.", "Our own script averages the atoms' charges, and gives any maximum of the density on a bond between two like atoms of a non-metal or metalloid to those atoms.", "The remaining notes are on the crystal's structure and ground state.", "Without a U, the gap in r²SCAN+rVV10 of a compound with moments on an open d shell can be several times too narrow.", "r²SCAN+rVV10 can choose the wrong magnetic order, or give one to a crystal that really has none."], "caution": "The crystal's structure or ground state is in some doubt; see the notes after the results.", "structure": {"cell": {"a": 8.252, "b": 9.606, "c": 9.555, "alpha": 107.48, "beta": 103.76, "gamma": 109.13}, "sites": [["N", "2i", 0.007, 0.821, 0.8104], ["N", "2i", 0.186, 0.9249, 0.4713], ["H", "2i", 0.0677, 0.7364, 0.1685], ["H", "2i", 0.0671, 0.9221, 0.4034], ["H", "2i", 0.1649, 0.1508, 0.3629], ["H", "2i", 0.1765, 0.1652, 0.8556], ["H", "2i", 0.1812, 0.3705, 0.5842], ["H", "2i", 0.1812, 0.7743, 0.9639], ["H", "2i", 0.1886, 0.5541, 0.7577], ["H", "2i", 0.1755, 0.5301, 0.0579], ["H", "2i", 0.2803, 0.2312, 0.0412], ["H", "2i", 0.4119, 0.4898, 0.2351], ["H", "2i", 0.4482, 0.0857, 0.8563], ["H", "2i", 0.4613, 0.3476, 0.4774], ["Co", "1a", 0, 0, 0], ["C", "2i", 0.0012, 0.5664, 0.5644], ["C", "2i", 0.0906, 0.2211, 0.3414], ["C", "2i", 0.0984, 0.3457, 0.4656], ["C", "2i", 0.1026, 0.7374, 0.8403], ["C", "2i", 0.1041, 0.6123, 0.723], ["C", "2i", 0.1713, 0.7177, 0.2447], ["C", "2i", 0.2331, 0.6044, 0.1841], ["C", "2i", 0.25, 0.0219, 0.6282], ["C", "2i", 0.2463, 0.8123, 0.4078], ["C", "2i", 0.3671, 0.5812, 0.2836], ["C", "2i", 0.3823, 0.7918, 0.5101], ["C", "2i", 0.3942, 0.007, 0.7316], ["C", "2i", 0.4037, 0.1281, 0.2111], ["C", "2i", 0.4391, 0.6729, 0.4444], ["C", "2i", 0.4546, 0.8934, 0.6756], ["O", "2i", 0.1579, 0.1916, 0.9572], ["O", "2i", 0.1786, 0.1159, 0.674], ["O", "2i", 0.2399, 0.0197, 0.1555], ["O", "2i", 0.4595, 0.2504, 0.1826]], "relaxed_in": "r²SCAN+rVV10", "starting_structure": "a measured one from the Crystallography Open Database"}, "values": {"mean_charges_e": {"N": -1.34, "H": 0.21, "Co": 1.43, "C": 0.3, "O": -1.26}, "charges_of_unlike_sites_e": {"H1": 0.1, "H2": 0.51, "H3": 0.09, "H4": 0.64, "H5": 0.08, "H6": 0.1, "H7": 0.08, "H8": 0.06, "H9": 0.64, "H10": 0.09, "H11": 0.08, "H12": 0.06, "C1": 0.0, "C2": 0.53, "C3": -0.02, "C4": 0.54, "C5": 0.0, "C6": -0.01, "C7": -0.03, "C8": 1.4, "C9": 0.43, "C10": -0.02, "C11": 0.01, "C12": 0.0, "C13": 1.77, "C14": -0.04, "C15": -0.03}, "mean_basin_volumes_Å3": {"N": 12.7, "H": 5.2, "Co": 9.2, "C": 9.5, "O": 16.7}}, "ground_state": {"method": "r²SCAN+rVV10", "program": "our DFT code", "energy_above_hull_meV_per_atom": 169, "magnetic_order": "ferromagnetic", "kind_of_order_is_decided_in_this_method": false}, "notes_on_the_results": {"notes": ["The basins leave out 5% of the cell, where the density is under 0.001 electrons per bohr³.", "The remaining notes are on the crystal's structure and ground state.", "Its volume ends 5% smaller than in the measured structure from which it began. The calculation leaves out thermal and zero-point expansion.", "The magnetic order is undecided, since the lowest states are too close to rank with confidence. The spins lie 8.3 Å or more apart and hardly couple, so they would be paramagnetic at all but the lowest temperatures.", "The gap depends on the order: in r²SCAN+rVV10 and on the same k-points, another state, with opposed spins and no net moment, has a gap that is 0.06 eV wider."]}, "run_times": {"this_property": ["Our DFT code, r²SCAN+rVV10 single point with Bader charges (67 atoms, 80 k-points, spin-polarised): 4.4 min on 16 vCPUs (AMD EPYC)."]}}